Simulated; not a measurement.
{"formula": "KLiBeH4", "space_group": "P2_1/m", "property": "effective masses", "method": {"name": "r²SCAN without spin–orbit coupling or phonons, as the bare bands' conductivity masses, averaged over each edge's carriers at 300 K", "program": "The DFT code and BoltzTraP2 26.3.1", "known_error": "In our tests against HSE06 with spin–orbit coupling, r²SCAN's mean masses were 8% off for the electrons of 12 semiconductors and 13% off for the holes of nine, which were mostly too light."}, "notes": ["A carrier's mass is the harmonic mean over directions.", "The distance to the next band is the least at one k-point, among the states within 0.1 eV of the edge.", "Coordinates of k are in the reciprocal axes of the conventional cell.", "The remaining notes are on the crystal's structure and ground state.", "The gap in r²SCAN is typically 20 to 30% too narrow, by our tests."], "values": {"electron_mass_mₑ": 1.2, "electron_masses_by_direction_mₑ": {"at 4° from the normal to the ab plane": 0.91, "along b": 1.3, "at 4° from a": 1.4}, "electron_density_of_states_mass_mₑ": 2.9, "effective_density_of_conduction_states_at_300_K_per_cm3": 1.2e+20, "conduction_bottom_at": "near k = (0.16, 0.14, 0.02)", "distance_to_the_next_conduction_band_eV": 0.28, "hole_mass_mₑ": 2.7, "hole_masses_by_direction_mₑ": {"along b": 1.6, "at 17° from [10−1]": 3.4, "at 6° from [101]": 5.2}, "hole_density_of_states_mass_mₑ": 9.3, "effective_density_of_valence_states_at_300_K_per_cm3": 7.1e+20, "valence_top_at": "near k = (0.25, 0.16, 0)", "distance_to_the_next_valence_band_eV": 0.0}, "structure": {"cell": {"a": 4.533, "b": 5.207, "c": 6.83, "beta": 103.61}, "sites": [["K", "2e", 0.241, 0.25, 0.1129], ["Li", "2e", 0.8235, 0.25, 0.5148], ["Be", "2e", 0.3551, 0.25, 0.6865], ["H", "2e", 0.4069, 0.25, 0.4914], ["H", "2e", 0.6291, 0.25, 0.8416], ["H", "4f", 0.1694, 0.0271, 0.7047]], "relaxed_in": "r²SCAN", "starting_structure": "a calculated one from the Alexandria database"}, "ground_state": {"method": "r²SCAN", "program": "dft", "energy_above_hull_meV_per_atom": 10, "magnetic_order": "none"}, "run_times": {"this_property": ["r²SCAN single point with band energies, 5 runs (14 atoms, 60 k-points): from 4 s (bands at 266 k-points) to 14 s (bands at 320 k-points) on 16 vCPUs, summing to 45 s.", "r²SCAN single point with band energies (14 atoms, 60 k-points, bands at 2 k-points): 8 s on 4 vCPUs (Intel Xeon).", "BoltzTraP2, band interpolation and Boltzmann transport (14 atoms, 6 bands, 600 irreducible k-points): 8 s on 4 vCPUs (AMD EPYC).", "Together these used 13 vCPU-minutes."]}}